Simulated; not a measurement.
{"formula": "NiPtSi2", "space_group": "P2_1/m", "property": "plasma frequency and Fermi velocity", "method": {"name": "r²SCAN", "program": "The DFT code and BoltzTraP2 26.3.1", "known_error": "In our tests on 28 metals, its plasma frequencies missed the measured ones by 13% in the median and were mostly too high, most of all in the magnets Fe and FeSn, at 1.7 and 2.6 times the measured."}, "notes": ["BoltzTraP2 interpolated the bands from 1330 irreducible k-points. The sums over the Fermi surface are at 300 K, without spin–orbit coupling. The plasma frequency is Drude's, unscreened. All electrons are taken to have one mean free path λ, which isn't calculated. Correlations that make electrons heavier are left out."], "values": {"plasma_frequency_eV": 4.68, "rms_fermi_velocity_1e5_m_per_s": 5.59, "resistivity_times_mean_free_path_1e-16_ohm_m2": 14.2, "lowest_plasma_frequency_eV": 4.16, "highest_plasma_frequency_eV": 5.13, "resistivity_times_mean_free_path_along_best_axis_1e-16_ohm_m2": 12.5, "resistivity_times_mean_free_path_along_worst_axis_1e-16_ohm_m2": 16.9}, "structure": {"cell": {"a": 5.298, "b": 3.489, "c": 5.858, "beta": 90.32}, "sites": [["Ni", "2e", 0.0045, 0.25, 0.3078], ["Pt", "2e", 0.5011, 0.25, 0.1994], ["Si", "2e", 0.1608, 0.25, 0.918], ["Si", "2e", 0.7023, 0.25, 0.5812]], "relaxed_in": "r²SCAN", "starting_structure": "an ordered model of a disordered alloy, made by putting other elements into a structure from the Materials Project or the Crystallography Open Database and relaxing it with the learned potential PET-OMat"}, "ground_state": {"method": "r²SCAN", "program": "dft", "energy_above_hull_meV_per_atom": 0, "magnetic_order": "none"}, "notes_on_the_results": {"notes": ["The plasma frequency is 5.13 eV along b, 4.69 at 2° from the normal to the bc plane and 4.16 at 2° from c, with a root mean square of 4.68.", "The resistivity times λ is 12.5 × 10⁻¹⁶ Ω m² along b, 13.7 at 9° from the normal to the bc plane and 16.9 at 9° from c, with a harmonic mean of 14.2."]}, "run_times": {"this_property": ["r²SCAN single point with band energies, 5 runs (8 atoms, 400 k-points): from 7 s (bands at 198 k-points) to 15 s (bands at 1,330 k-points) on 16 vCPUs (AMD EPYC), summing to 49 s.", "BoltzTraP2, band interpolation and Boltzmann transport, 3 runs (8 atoms, 4 bands): from 7 s (198 irreducible k-points) to 12 s (1,330 irreducible k-points) on 4 vCPUs (AMD EPYC), summing to 26 s.", "Together these used 15 vCPU-minutes."]}}